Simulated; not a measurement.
{"formula": "NiVO4", "space_group": "Imma", "property": "altermagnetism and spin splitting", "method": {"name": "r²SCAN+U (U = 2.4 eV on Ni and 1 eV on V)", "program": "dft", "known_error": "Its classing of a given order agreed with a second analysis for all 137 antiferromagnets in our tests, so it is as sure as the calculated order and structure."}, "notes": ["The remaining notes are on the crystal's structure and ground state.", "In our tests on oxides, the gap in r²SCAN with a U missed measured ones by 0.5 eV on average, and was about as often too wide as too narrow.", "r²SCAN+U can choose the wrong magnetic order, or give one to a crystal that really has none."], "values": {"is_altermagnet": false, "largest_spin_moment_within_a_sphere_μB": 0.99, "best_other_order_less_best_altermagnet_meV_per_magnetic_atom": -2.5}, "structure": {"cell": {"a": 5.709, "b": 6.11, "c": 6.8}, "sites": [["Ni", "4c", 0.25, 0.25, 0.25], ["V", "4e", 0, 0.25, 0.7082], ["O", "8h", 0, 0.0521, 0.238], ["O", "8i", 0.2371, 0.25, 0.5619]], "relaxed_in": "r²SCAN+U (U = 2.4 eV on Ni and 1 eV on V)", "starting_structure": "a calculated one from the Alexandria database"}, "ground_state": {"method": "r²SCAN+U", "program": "dft", "energy_above_hull_meV_per_atom": 128, "magnetic_order": "antiferromagnetic"}, "notes_on_the_results": {"notes": ["In the calculated order, spins are opposed in all of the Ni–Ni pairs at 2.85 Å. The real crystal's pattern can be another.", "It isn't an altermagnet, since a translation takes one spin's atoms to the other's, which makes the two spins' bands the same at every k-point. Of the orders that were searched, the best altermagnet lies 2.5 meV per Ni higher. That compares the best order of each sort on the structure and k-points of the search's rougher runs, and so leaves out what each gains by relaxing."]}}